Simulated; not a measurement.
{"material": "amorphous Zn₈₀Si₂₀ oxide", "nominal_atomic_percent": {"O": 54.55, "Si": 9.09, "Zn": 36.36}, "how_its_cells_were_made": "The learned potential PET-MAD-S 1.6 cooled 6 melts of about 99 atoms (starting temperature 3500 to 3900 K) at 77 to 87 K/ps, with its pressure corrected to DFT's, to 45% of their starting temperature, and then to 300 K in a few ps. VASP, in r²SCAN+rVV10 without spin, then relaxed each glass's atoms and volume at 0 K. Springs kept the hot anions from pairing. So fast a quench leaves more disorder than a real glass has, and the composition may really crystallise or unmix.", "cell": "Number 1 of 6. One cell's values scatter about the glass's.", "atoms_in_the_cell": {"O": 54, "Si": 9, "Zn": 36}, "structure": {"method": "A learned potential's quench, last relaxed in r²SCAN+rVV10 by our DFT code.", "cubic_cell_side_angstrom": 10.523, "positions_angstrom": {"O": [[3.19, 8.69, 4.7], [6.23, 1.79, 6.71], [6.3, 7.9, 5.16], [6.78, 7.09, 1.67], [5.26, 1.43, 1.26], [10.27, 1.68, 3.9], [4.34, 6.11, 0.05], [4.59, 10.27, 6.7], [4.13, 5.99, 3.64], [8.59, 10.49, 5.07], [5.11, 3.64, 4.5], [0.56, 3.01, 8.89], [2.8, 0.14, 1.98], [0.09, 10.23, 1.84], [9.26, 7.47, 6.3], [0.44, 9.25, 4.85], [9.26, 8.34, 9.57], [2.49, 3.96, 4.01], [7.15, 6.74, 9.31], [7.68, 4.64, 6.38], [1.97, 9.44, 6.94], [9.69, 10.48, 8.11], [6.82, 9.78, 7.9], [7.74, 2.28, 4.02], [7.64, 9.42, 2.69], [1.47, 7.03, 5.81], [4.22, 8.95, 9.79], [3.22, 2.8, 10.35], [8.13, 1.5, 1.12], [0.79, 4.48, 6.71], [6.77, 9.41, 0.17], [2.58, 2.44, 7.29], [1.44, 0.09, 10.22], [1.27, 5.29, 1.0], [1.33, 2.46, 1.91], [9.59, 5.75, 8.68], [7.48, 5.74, 3.91], [9.2, 6.23, 0.58], [1.32, 7.61, 8.89], [4.54, 7.3, 7.63], [4.15, 3.86, 2.0], [5.17, 1.08, 8.94], [9.3, 2.31, 6.24], [7.02, 3.98, 0.71], [9.66, 3.43, 0.77], [2.53, 4.79, 8.6], [5.03, 8.8, 2.12], [8.12, 2.65, 9.18], [3.12, 1.15, 4.68], [5.39, 4.02, 8.83], [10.4, 4.96, 4.19], [9.94, 7.47, 2.85], [1.91, 8.36, 1.18], [5.65, 0.38, 3.94]], "Si": [[1.57, 9.95, 1.21], [8.94, 1.56, 4.85], [8.19, 2.92, 0.28], [6.61, 8.72, 1.64], [8.75, 6.81, 9.62], [1.65, 3.68, 7.84], [4.02, 4.39, 3.54], [1.79, 8.64, 5.5], [5.77, 0.46, 7.56]], "Zn": [[1.66, 1.96, 3.89], [4.05, 2.62, 8.56], [4.63, 8.35, 6.01], [4.31, 5.63, 8.53], [6.9, 9.62, 4.59], [3.0, 8.33, 8.44], [8.47, 6.25, 2.37], [9.55, 9.43, 6.45], [7.56, 6.55, 5.88], [4.97, 0.0, 0.05], [9.59, 1.87, 8.11], [5.32, 3.11, 0.27], [0.5, 7.08, 1.25], [3.01, 4.73, 0.42], [10.13, 6.91, 4.64], [9.54, 4.23, 5.84], [10.5, 4.74, 10.11], [8.16, 9.9, 9.34], [0.47, 9.31, 9.03], [3.79, 7.82, 0.84], [0.36, 6.66, 7.53], [6.24, 5.74, 0.25], [5.87, 8.22, 8.88], [3.4, 1.99, 1.72], [1.42, 2.05, 10.4], [5.81, 6.8, 3.54], [1.72, 5.25, 5.12], [7.02, 4.0, 4.55], [6.76, 1.17, 2.51], [3.94, 10.04, 3.46], [2.79, 0.63, 6.5], [9.97, 1.59, 1.93], [9.66, 9.36, 3.25], [5.01, 1.79, 5.08], [6.92, 3.47, 7.75], [0.66, 4.23, 2.53]]}}, "density": {"method": "The volume that VASP's r²SCAN+rVV10 gave after the learned potential's quench.", "known_error": "It was 4% from the measured density (root mean square) in 45 oxide glasses and dense films.", "g_per_cm3": 4.95}, "thermal_conductivity": {"method": "Calculated by the harmonic theory of Allen and Feldman, in r²SCAN+rVV10 without spin, by our plane-wave PAW DFT code. That relaxed the cell's atoms again at its volume, to 0.003 eV/Å, and found its force constants by perturbation theory, at 500 eV and Γ. They were interpolated to 4×4×4 wavevectors, with the long-ranged forces of the Born charges. A mode's diffusivity sums its couplings to the others by the heat flux, and we gave that sum's delta function a Gaussian's standard deviation of 1.1 meV, which is four spacings of the lower half of the modes. The modes have Bose–Einstein statistics, and the structure is frozen at every temperature. Anharmonicity, the long free paths of sound waves, any electrons' heat and a film's interfaces are left out.", "known_error": "It usually reads low, and it failed its check on films. For about 55 bulk oxide glasses at room temperature, it gave a median 0.8 of the measured value, and 0.65 to 1.1 for eight in ten. About a quarter of those were measured as diffusivities, which we multiplied by our own heat capacities. For 19 oxide and nitride films the median was 0.8 too, but that range was 0.5 to 1.6, and it predicted the changes between one laboratory's films no better than assuming none. In–Zn and In–Ga–Zn oxides read 0.45 to 0.75, and no oxide of Hf or Zr could be checked. Other temperatures are nearly unchecked, and the cold values can be much lower still, as Si₃N₄'s was at 100 K.", "cautions": ["Some of these results are doubtful; see the notes after them."], "at_300_k_w_per_m_k": 0.707, "along_x_y_and_z_at_300_k_w_per_m_k": [0.77, 0.73, 0.622], "by_temperature_w_per_m_k": {"100 K": 0.431, "150 K": 0.546, "200 K": 0.621, "250 K": 0.671, "300 K": 0.707, "400 K": 0.753, "500 K": 0.779, "600 K": 0.795}, "notes_on_the_results": {"cautions": ["In this cell, some interpolated modes away from Γ are imaginary, and are left out."]}}, "dielectric_response": {"method": "Perturbation theory in r²SCAN+rVV10 by our DFT code, on a shifted 2×2×2 mesh, with the ions' part from the harmonic modes at Γ. One soft mode can dominate that part in a cell.", "known_error": "These weren't themselves checked against measurements. In 356 oxide cells both constants were a median 2% above those of a method in VASP, whose static constant erred by about 25% against measured oxides. That one was 1.6 to 1.8 times too high for five of nine films with much La or Zr, and only 0.4 to 0.6 of the four highest measured constants, those of Nb₂O₅, SrTa₂O₆, LaLuO₃ and a bismuth borate.", "electronic_dielectric_constant": 3.56, "static_dielectric_constant": 11.2, "mean_born_charges_e": {"O": -1.93, "Si": 3.11, "Zn": 2.11}}, "run_times": ["r²SCAN+rVV10 relaxation, perturbation theory with a field and Allen–Feldman sums in our DFT code (99 atoms): 523 s on 16 vCPUs (AMD EPYC)."]}